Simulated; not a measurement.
{"material": "amorphous Al₀.₈B₀.₂O₁.₅ on monolayer MoS₂", "family": "amorphous insulators on monolayer channels", "design": {"channel": "MoS2", "host": "Al", "guest": "B", "share": 0.2, "nitrogen": 0}, "what": "one cell of amorphous Al₀.₈B₀.₂O₁.₅", "formula": "Al40B10O75", "method": "Quenched from the melt with the learned potential PET-MAD, which also gave the vibrations, and relaxed with its cell in r²SCAN (our DFT code). The gap with vibrations is from one snapshot, so its difference from the gap at rest is noisy. A gap is at Γ. It passes over one filled level for every 20 anions, and up to as many empty ones that are spread over fewer than ten atoms. Our DFT code is version 0.2.0, and VASP is version 6.6.1, in our patched build r10. PET-MAD gives forces in two ways, as the gradient of its energy and by a quicker direct prediction, which needn't agree with it. This cell was quenched with the gradient, and the glasses in the method's own check against measurements with the direct forces. The optical permittivity is from r²SCAN in VASP.", "check_against_measurements": {"summary": "This method failed its check, against 20 barriers for holes by photoemission on MoS₂ and WS₂ of one or more layers. A change of insulator was 1.31 eV off (root mean square), where 0.5 was allowed and predicting no change gives 1.28. The values were 1.0 eV off, and the worst, one each of TiO₂ and ZnO, 2.5 eV. Three changes of channel on silica were 0.95 eV off, against 0.57. Six conduction edges by internal photoemission were from 0.4 eV too low to 1.4 eV too high. These figures are from before hydrogen was tethered to the anions in the melt. The channel's gap, which the barrier for electrons subtracts, is unchecked, as are the density, the permittivity and the bonds.", "properties": {}}, "caveats": ["By our own rule, a cell is partly crystallised if its cations' strongest Bragg peak is over half a perfect crystal's. Glassy ones have 0.15 to 0.4 of it, and some lie between.", "The hybrid's gaps of these glasses can miss those of real films by about 2 eV either way. Silica's is 9.9 eV against a measured 8.9 (Afanas'ev and Stesmans, 2000)."], "quench_ps": 13.8, "partly_crystallised": false, "density_g_cm3": 2.626, "optical_permittivity_zz": 2.514, "gap_ev": {"r2scan": 4.613, "hse06": 5.695, "dielectric_dependent_pbe0": 7.926, "dielectric_dependent_pbe0_with_vibrations": 7.482}, "cations": {"Al": {"anions_around": 4.3, "median_bond_angstrom": 1.798}, "B": {"anions_around": 3.0, "median_bond_angstrom": 1.374}}, "largest_force_left_ev_angstrom": 0.062, "structure_from_learned_potential": {"lattice_angstrom": [[11.419, 0.0, 0.0], [0.0, 11.419, 0.0], [0.0, 0.0, 11.419]], "sites_fractional": [["Al", 0.6777, 0.1288, 0.9297], ["O", 0.3295, 0.4082, 0.5364], ["O", 0.881, 0.8487, 0.2984], ["O", 0.9643, 0.7567, 0.4909], ["Al", 0.6424, 0.2691, 0.1502], ["Al", 0.8921, 0.7086, 0.6239], ["O", 0.0795, 0.841, 0.913], ["B", 0.5805, 0.9389, 0.7783], ["Al", 0.6517, 0.566, 0.2698], ["Al", 0.327, 0.8175, 0.4914], ["Al", 0.4312, 0.3021, 0.5246], ["O", 0.8852, 0.3867, 0.5182], ["O", 0.2106, 0.073, 0.6441], ["O", 0.1169, 0.7883, 0.1442], ["O", 0.4194, 0.0738, 0.7726], ["Al", 0.7476, 0.821, 0.2246], ["Al", 0.2746, 0.5936, 0.9559], ["O", 0.8294, 0.6345, 0.8735], ["Al", 0.8396, 0.4812, 0.8434], ["Al", 0.7277, 0.8934, 0.976], ["O", 0.5756, 0.2084, 0.8277], ["Al", 0.1124, 0.1803, 0.7025], ["O", 0.6791, 0.4199, 0.3085], ["O", 0.7961, 0.816, 0.6638], ["O", 0.1426, 0.0483, 0.0734], ["O", 0.5679, 0.3419, 0.4716], ["O", 0.6901, 0.5601, 0.1164], ["B", 0.0611, 0.8347, 0.482], ["O", 0.9831, 0.6552, 0.2302], ["O", 0.7589, 0.7748, 0.073], ["B", 0.613, 0.341, 0.3646], ["O", 0.454, 0.0308, 0.2463], ["O", 0.3555, 0.4646, 0.8936], ["Al", 0.8962, 0.7004, 0.3523], ["O", 0.4738, 0.6204, 0.7277], ["O", 0.5979, 0.967, 0.6629], ["O", 0.3161, 0.8823, 0.0991], ["O", 0.9603, 0.4427, 0.7532], ["O", 0.4978, 0.8058, 0.4852], ["Al", 0.2966, 0.9831, 0.743], ["Al", 0.405, 0.7528, 0.7597], ["O", 0.833, 0.5789, 0.5799], ["O", 0.5971, 0.1422, 0.0687], ["B", 0.4844, 0.1675, 0.7548], ["Al", 0.9118, 0.3506, 0.0946], ["Al", 0.8137, 0.622, 0.03], ["B", 0.8222, 0.8982, 0.7428], ["Al", 0.4101, 0.8644, 0.9692], ["Al", 0.1978, 0.6256, 0.4853], ["Al", 0.2345, 0.6993, 0.2225], ["O", 0.5423, 0.44, 0.7087], ["O", 0.3603, 0.9735, 0.4903], ["O", 0.3098, 0.8023, 0.3192], ["O", 0.1607, 0.5348, 0.8557], ["O", 0.5483, 0.8982, 0.0359], ["O", 0.9627, 0.2114, 0.6734], ["Al", 0.5038, 0.1242, 0.3618], ["O", 0.9587, 0.0623, 0.238], ["O", 0.0009, 0.6926, 0.7353], ["Al", 0.5125, 0.9471, 0.5328], ["Al", 0.3276, 0.9373, 0.2462], ["O", 0.5144, 0.6117, 0.306], ["O", 0.7519, 0.3919, 0.7546], ["O", 0.9808, 0.2129, 0.0508], ["O", 0.0562, 0.1085, 0.8361], ["Al", 0.7284, 0.0758, 0.5691], ["Al", 0.0447, 0.506, 0.301], ["O", 0.8068, 0.191, 0.8806], ["Al", 0.2243, 0.386, 0.8463], ["Al", 0.96, 0.7524, 0.8822], ["O", 0.8251, 0.0464, 0.4619], ["O", 0.1115, 0.3968, 0.4056], ["O", 0.5822, 0.3845, 0.0746], ["O", 0.5834, 0.2402, 0.2923], ["B", 0.5331, 0.5457, 0.6469], ["O", 0.5714, 0.5731, 0.5441], ["B", 0.8789, 0.5017, 0.501], ["O", 0.653, 0.9863, 0.8622], ["Al", 0.571, 0.0044, 0.144], ["Al", 0.1831, 0.383, 0.5538], ["O", 0.3282, 0.8458, 0.6677], ["B", 0.1274, 0.2807, 0.3773], ["B", 0.0223, 0.7146, 0.1338], ["O", 0.5968, 0.539, 0.937], ["O", 0.1694, 0.6045, 0.3348], ["Al", 0.2561, 0.0915, 0.4696], ["O", 0.133, 0.5338, 0.5927], ["Al", 0.0657, 0.5515, 0.733], ["Al", 0.1121, 0.0935, 0.2221], ["O", 0.9637, 0.6862, 0.0327], ["Al", 0.4894, 0.5063, 0.8403], ["O", 0.1242, 0.2361, 0.2711], ["Al", 0.1045, 0.1648, 0.9735], ["O", 0.7855, 0.0238, 0.0369], ["O", 0.7325, 0.2191, 0.6275], ["O", 0.049, 0.944, 0.4454], ["O", 0.2224, 0.0323, 0.3132], ["Al", 0.9167, 0.9816, 0.368], ["O", 0.3438, 0.6582, 0.5046], ["O", 0.591, 0.0629, 0.472], ["Al", 0.8725, 0.1196, 0.119], ["O", 0.3817, 0.1867, 0.4336], ["O", 0.8507, 0.4547, 0.9963], ["O", 0.166, 0.782, 0.5087], ["O", 0.6717, 0.9479, 0.2389], ["Al", 0.4883, 0.6558, 0.4457], ["O", 0.1575, 0.22, 0.4819], ["O", 0.4843, 0.2355, 0.6556], ["O", 0.1994, 0.2738, 0.939], ["Al", 0.6316, 0.3053, 0.7071], ["O", 0.7455, 0.6839, 0.3066], ["O", 0.2643, 0.6108, 0.1029], ["Al", 0.9042, 0.1235, 0.7896], ["O", 0.8305, 0.0129, 0.7079], ["O", 0.8436, 0.8661, 0.8606], ["O", 0.9265, 0.5501, 0.3995], ["O", 0.2888, 0.9405, 0.8935], ["Al", 0.1767, 0.9017, 0.011], ["O", 0.5074, 0.8525, 0.8177], ["B", 0.6203, 0.4902, 0.0426], ["Al", 0.8626, 0.3293, 0.6561], ["O", 0.3578, 0.7168, 0.9041], ["O", 0.1803, 0.3235, 0.7053], ["O", 0.998, 0.4255, 0.1867], ["O", 0.7949, 0.2532, 0.1494]]}, "structure_after_r2scan": {"lattice_angstrom": [[11.835, -0.158, -0.218], [-0.158, 11.544, -0.146], [-0.218, -0.146, 11.055]], "sites_fractional": [["Al", 0.6906, 0.116, 0.9277], ["O", 0.3334, 0.4073, 0.55], ["O", 0.8762, 0.8462, 0.2971], ["O", 0.9709, 0.7476, 0.492], ["Al", 0.6504, 0.2617, 0.1489], ["Al", 0.8943, 0.7007, 0.623], ["O", 0.0802, 0.839, 0.9173], ["B", 0.6081, 0.9207, 0.7641], ["Al", 0.6479, 0.5693, 0.2747], ["Al", 0.3277, 0.8218, 0.4951], ["Al", 0.4311, 0.3057, 0.5308], ["O", 0.8694, 0.3817, 0.5093], ["O", 0.2151, 0.078, 0.6442], ["O", 0.1023, 0.7793, 0.1688], ["O", 0.4331, 0.0607, 0.7634], ["Al", 0.7415, 0.8178, 0.225], ["Al", 0.2796, 0.605, 0.9554], ["O", 0.8268, 0.6329, 0.8651], ["Al", 0.8417, 0.4828, 0.835], ["Al", 0.7661, 0.8925, 0.97], ["O", 0.591, 0.1934, 0.8242], ["Al", 0.1118, 0.1837, 0.6924], ["O", 0.6722, 0.4277, 0.3197], ["O", 0.8108, 0.8155, 0.6518], ["O", 0.1335, 0.0628, 0.0737], ["O", 0.5628, 0.3425, 0.4769], ["O", 0.697, 0.5567, 0.12], ["B", 0.0616, 0.8313, 0.4867], ["O", 0.9629, 0.6444, 0.228], ["O", 0.7601, 0.7739, 0.0669], ["B", 0.6082, 0.3457, 0.3683], ["O", 0.4469, 0.0328, 0.2422], ["O", 0.3531, 0.4718, 0.9007], ["Al", 0.89, 0.6971, 0.3528], ["O", 0.4584, 0.6058, 0.7281], ["O", 0.6194, 0.9744, 0.6529], ["O", 0.2834, 0.893, 0.1012], ["O", 0.9603, 0.4436, 0.7511], ["O", 0.4911, 0.8103, 0.4869], ["Al", 0.3034, 0.9851, 0.735], ["Al", 0.4197, 0.7504, 0.7537], ["O", 0.8264, 0.5741, 0.5778], ["O", 0.6109, 0.1302, 0.0677], ["B", 0.4966, 0.1555, 0.7522], ["Al", 0.9076, 0.3542, 0.0923], ["Al", 0.8122, 0.6216, 0.0271], ["B", 0.8401, 0.8981, 0.7341], ["Al", 0.3735, 0.8678, 0.9789], ["Al", 0.1963, 0.6321, 0.4914], ["Al", 0.2217, 0.7042, 0.228], ["O", 0.5443, 0.4358, 0.7094], ["O", 0.363, 0.9792, 0.4974], ["O", 0.3048, 0.8092, 0.3223], ["O", 0.1623, 0.5381, 0.8631], ["O", 0.5056, 0.9078, 0.0232], ["O", 0.9633, 0.2134, 0.6663], ["Al", 0.4975, 0.1333, 0.3575], ["O", 0.9636, 0.0644, 0.2474], ["O", 0.0028, 0.6855, 0.7366], ["Al", 0.5134, 0.9528, 0.5302], ["Al", 0.3198, 0.9434, 0.2509], ["O", 0.5155, 0.6156, 0.3025], ["O", 0.7548, 0.3874, 0.7476], ["O", 0.9764, 0.22, 0.0515], ["O", 0.0605, 0.1204, 0.8347], ["Al", 0.7225, 0.0714, 0.559], ["Al", 0.0373, 0.5051, 0.3081], ["O", 0.8116, 0.1849, 0.877], ["Al", 0.222, 0.3927, 0.8597], ["Al", 0.9653, 0.7481, 0.8821], ["O", 0.8173, 0.039, 0.4542], ["O", 0.1087, 0.3965, 0.4166], ["O", 0.5983, 0.3751, 0.0682], ["O", 0.582, 0.2446, 0.2899], ["B", 0.5252, 0.5404, 0.648], ["O", 0.5602, 0.5765, 0.5455], ["B", 0.8688, 0.496, 0.4974], ["O", 0.6696, 0.9667, 0.8655], ["Al", 0.5584, 0.9973, 0.1369], ["Al", 0.191, 0.3899, 0.564], ["O", 0.3334, 0.8439, 0.6707], ["B", 0.1282, 0.2828, 0.3841], ["B", 0.0122, 0.7097, 0.1419], ["O", 0.5925, 0.5359, 0.9397], ["O", 0.1586, 0.6051, 0.3377], ["Al", 0.2618, 0.0965, 0.4763], ["O", 0.1434, 0.5382, 0.6015], ["Al", 0.0668, 0.5489, 0.7371], ["Al", 0.111, 0.0943, 0.2304], ["O", 0.9585, 0.6874, 0.0306], ["Al", 0.4836, 0.4988, 0.842], ["O", 0.127, 0.2378, 0.2737], ["Al", 0.0999, 0.183, 0.9802], ["O", 0.8027, 0.024, 0.0414], ["O", 0.7313, 0.2134, 0.6204], ["O", 0.0426, 0.9398, 0.456], ["O", 0.2194, 0.0342, 0.3211], ["Al", 0.9169, 0.9775, 0.3722], ["O", 0.34, 0.662, 0.5], ["O", 0.5858, 0.0658, 0.4619], ["Al", 0.8801, 0.1272, 0.1279], ["O", 0.3806, 0.1911, 0.4319], ["O", 0.8487, 0.4572, 0.9934], ["O", 0.1666, 0.7861, 0.5117], ["O", 0.6556, 0.9316, 0.2276], ["Al", 0.4816, 0.6605, 0.4443], ["O", 0.1627, 0.2226, 0.4901], ["O", 0.4879, 0.2307, 0.6573], ["O", 0.1969, 0.2897, 0.9601], ["Al", 0.6347, 0.3006, 0.7026], ["O", 0.7411, 0.687, 0.3146], ["O", 0.2689, 0.6286, 0.1051], ["Al", 0.9117, 0.1278, 0.7877], ["O", 0.8456, 0.011, 0.7055], ["O", 0.8647, 0.8643, 0.8552], ["O", 0.9204, 0.5452, 0.3999], ["O", 0.2784, 0.9551, 0.8878], ["Al", 0.1681, 0.9305, 0.9966], ["O", 0.5465, 0.8244, 0.7744], ["B", 0.6276, 0.4841, 0.042], ["Al", 0.8572, 0.3201, 0.6478], ["O", 0.3557, 0.7287, 0.8972], ["O", 0.1782, 0.3274, 0.7136], ["O", 0.0033, 0.4218, 0.1858], ["O", 0.7993, 0.2553, 0.1547]]}, "run_times": ["r²SCAN and HSE06 on the channel in our DFT code, 2 runs (3 to 12 atoms): 8 to 30 s each on 16 vCPUs (AMD EPYC, Intel Xeon).", "melt and quench of the film with PET-MAD, 16 runs (152 atoms): 932 to 2,640 s each on 4 vCPUs (AMD EPYC, Intel Xeon).", "relaxation of the sheet on the film with PET-MAD and D3, 16 runs (188 atoms): 267 to 714 s each on 4 vCPUs (AMD EPYC, Intel Xeon).", "r²SCAN+rVV10 relaxation of the stack in our DFT code, 16 runs (188 atoms): 43 to 129 s each on 16 vCPUs (AMD EPYC, Intel Xeon).", "melt, quench and vibrations of the glass with PET-MAD, on its energy's gradient, 6 runs (125 atoms): 3,114 to 3,451 s each on 4 vCPUs (Intel Xeon).", "r²SCAN relaxation of the glass in our DFT code, 6 runs (125 atoms): 137 to 640 s each on 16 vCPUs (AMD EPYC, Intel Xeon).", "levels of the glass in our DFT code, once with HSE06 and twice with dielectric-dependent PBE0, 6 runs (125 atoms): 153 to 411 s each on 16 vCPUs (AMD EPYC, Intel Xeon)."]}